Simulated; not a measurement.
{"formula": "ZnGeAs2", "space_group": "I-42d", "property": "the gap in a hybrid whose exact exchange follows the crystal's screening at every distance", "method": {"name": "a range-separated dielectric-dependent hybrid, starting from the crystal as relaxed in r²SCAN", "program": "dft", "run_in": "DD-RSH-CAM with spin–orbit coupling", "in_general": "DD-RSH-CAM (Chen et al., 2018, Phys. Rev. Materials 2, 073803) has full exact exchange at short range, and at long range a share 1/ε∞, by r²SCAN. Elements beyond Ni bring spin–orbit coupling, except beside some lanthanides. Zero-point motion is omitted. On 37 semiconductors without O or Cu, at measured cells, its mean error was 0.16 eV, and plain HSE06's 0.22. Many oxides' gaps are 0.5 to 1 eV too wide. The DFT code gives the permittivity, the screening and the levels. Our own scripts fit the range, and find the band edges, taking levels between the k-mesh's points from a like hybrid of shorter range."}, "notes": ["The DFT code calculated the crystal as relaxed in r²SCAN, with no atom moved, and made its orbitals self-consistent in the dielectric-dependent hybrid DD-RSH-CAM. Here its share of exact exchange falls from 100% at short range to 7.4% at long range, and the rest is PBE's. The share is half way down when two electrons are 0.40 Å apart."], "values": {"band_gap_by_DD-RSH-CAM_in_eV": 1.09, "excess_of_the_least_direct_gap_over_the_band_gap_by_DD-RSH-CAM_in_eV": 0, "electronic_permittivity_by_r²SCAN": 13.56, "inverse_range_of_the_screening_in_Å⁻¹": 1.2}, "structure": {"cell": {"a": 5.672, "c": 11.203}, "sites": [["Zn", "4a", 0, 0, 0], ["Ge", "4b", 0, 0, 0.5], ["As", "8d", 0.2509, 0.25, 0.125]], "relaxed_in": "r²SCAN", "starting_structure": "a measured one from the Crystallography Open Database"}, "notes_on_the_results": {"notes": ["The share at long range is the inverse of the electronic permittivity, which by perturbation theory in r²SCAN is 13.6, the mean of the principal values 13.4, 13.4 and 13.9.", "The inverse range, μ = 1.20 Å⁻¹, is fitted to the screening, as calculated at 762 wavevectors in the random-phase approximation on r²SCAN's bands.", "Band gap in DD-RSH-CAM, with spin–orbit coupling: 1.09 eV, direct, at Γ. Without the coupling the band gap is 1.17 eV."]}, "run_times": {"this_calculation": ["r²SCAN DFPT permittivity and Born charges with their ground state (8 atoms, 200 k-points, 4,320-point non-uniform k-mesh for the field's response in a reduced basis): 23 min on 32 vCPUs (Intel Xeon).", "RPA@r²SCAN dielectric matrix at one q-point with its ground state (8 atoms, 4 k-points, 752 empty bands, 150 eV screening cutoff): 27 s on 16 vCPUs (Intel Xeon).", "DD-RSH-CAM single point (8 atoms, 75 k-points): 22 s on 16 vCPUs (AMD EPYC).", "DD-RSH-CAM's screened stand-in single point with band energies (8 atoms, 75 k-points, bands at 2 k-points): 39 s on 16 vCPUs (AMD EPYC).", "r²SCAN+SOC single point with band energies (8 atoms, 75 k-points, with a search for the band edges over many further k-points): 2.5 min on 16 vCPUs (Intel Xeon).", "DD-RSH-CAM+SOC single point (8 atoms, 75 k-points): 8.9 min on 16 vCPUs (Intel Xeon).", "Together these used 16 vCPU-hours."]}}